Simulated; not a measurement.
{"property": "migration barrier, by several methods", "host": "CdTe", "host_structure": "zinc-blende", "defect": "interstitial Cl", "charge": 1, "unpaired_electrons": 0, "definition": "The highest point of the lowest path that was found on which the guest can travel without end in at least one direction, counted from the defect's lowest form (a form is a relaxed local minimum), at a fixed charge and spin. As for diffusion in equilibrium, the path needn't pass through that form, though a guest that starts there has to get out of it first. The guest may take a host atom's site while that atom stays beside it (within 3.3 Å for the lowest form, unless the path has a lower one, and about 4.7 Å on the way, or 0.3 Å more in the larger cell). It leaves out the energy to form the defect, and any trapping at others. That path is r²SCAN's, for travel in all three dimensions. A rough first look in r²SCAN tried the charges +1 and −1. This one was taken as the lowest of those over part of the gap. It needn't be the stable one at a given Fermi level.", "in_every_method": "The structures are r²SCAN's, in fixed supercells on the host's r²SCAN lattice, and the other methods' values are at those. A method shares the doubts of those that it builds on. There is no zero-point, thermal or spin–orbit term, and the two functionals have no added dispersion term. The values are for supercells with no spin polarisation, and a state with opposite moments on two parts of the defect can be lower. A charged cell has a uniform background, and no correction, which would nearly cancel in a barrier.", "check_against_measurements": "Only the two functionals were set against measurements of anything like this defect. The search can miss a lower form or path, which no later method would mend, and a measured barrier can include trapping or be along a harder direction.", "methods": [{"method": "r²SCAN", "program": "dft", "how": "Plane-wave PAW DFT, on the host's r²SCAN lattice, with the supercell fixed and all atoms free. Forms were relaxed from many starts and joined by climbing-image elastic bands, in r²SCAN at 420 eV, in 64 sites with 2×2×2 k-points. The search then went on from its low forms and hops in 128 sites with one mean-value k-point. In all it took 62 relaxations and 42 bands in r²SCAN. r²SCAN's barrier is from single points on the deciding structures, at 520 eV with 2×2×2 k-points. Those runs were made earlier, and aren't among the times below.", "known_error": "It missed 10 loosely measured barriers of interstitials, most in nitrides, by 0.43 eV on average (at worst 1.15 too low).", "barrier_eV": 0.56}, {"method": "HSE06", "program": "dft", "how": "r²SCAN's value, plus the change from r²SCAN to HSE06 in self-consistent single points, in 64 sites at 520 eV with 2×2×2 k-points.", "known_error": "With its own structures it did about as well as r²SCAN on those.", "barrier_eV": 0.66}, {"method": "RPA+ on r²SCAN's orbitals", "program": "dft", "how": "r²SCAN's value, plus the change from r²SCAN to exact exchange with random-phase correlation and a local short-range correction, evaluated once on r²SCAN's orbitals. That is for the whole cell of 64 sites at 500 eV, without the cores' correlation, at the one k-point (½, ½, 0).", "known_error": "It wasn't checked on this sort of defect, and was no nearer than r²SCAN to other guests' measured barriers. Another k-point moved its change by up to 0.24 eV in a test with a small gap, and by 0.03 or less in four others.", "barrier_eV": 0.66, "each_run_with_its_scf": ["89.5 minutes on 32 vCPUs, with 42 GiB", "69.4 minutes on 32 vCPUs, with 42 GiB"]}, {"method": "RPA+ on HSE06's orbitals", "program": "dft", "how": "HSE06's value, plus the change from HSE06 to exact exchange with random-phase correlation and a local short-range correction, evaluated once on HSE06's orbitals. That is for the whole cell of 64 sites at 500 eV, without the cores' correlation, at the one k-point (½, ½, 0).", "known_error": "It wasn't checked on this sort of defect, and was no nearer than r²SCAN to other guests' measured barriers. Other k-points moved its change by up to 0.05 eV in five hops in Si and Ge.", "barrier_eV": 0.65, "each_run_with_its_scf": ["80.7 minutes on 60 vCPUs, with 51 GiB", "111.5 minutes on 60 vCPUs, with 51 GiB"]}, {"method": "CCSD(T) embedded in RPA+", "program": "dft", "how": "The value in RPA+ on HSE06's orbitals, plus the change when coupled cluster with singles, doubles and perturbative triples replaces it for a region around the defect, in the same cell and at the same k-point. It keeps about 8 to 11 virtual natural orbitals for each occupied one, with an MP2 correction for more. The rest of the crystal stays in RPA+.", "known_error": "It wasn't checked on this sort of defect, and was no nearer than r²SCAN to other guests' measured barriers. A larger region or more virtual orbitals moved it by up to 0.03 eV in five simple closed-shell hops.", "why_null": "It wasn't run, since a region of whole shells, with all the nearest neighbours of the atoms that change, would have over about 48 occupied orbitals, the limit that was set for these machines' memory.", "barrier_eV": null}], "structures": {"about": "r²SCAN's places in the smaller cell, in Å, of the atoms near the change, at the minimum and then at the saddle, where like atoms are paired by nearness. The saddle needn't lie beside the minimum, so the arrows needn't show a single hop, and an atom's periodic image may be nearer to the guest than the place that is shown.", "unit_cell_ang": [[6.557, 0.0, 0.0], [0.0, 6.557, 0.0], [0.0, 0.0, 6.557]], "supercell_ang": [[0.0, 0.0, 13.115], [13.115, 0.0, 0.0], [0.0, 13.115, 0.0]], "atoms": ["Cl 0.00 0.00 0.00 → -0.81 0.29 -0.83", "Cd -1.11 2.07 -1.13 → -0.79 2.84 -0.82", "Cd 2.40 2.82 2.38 → 2.56 2.16 2.54", "Te 2.09 0.10 2.07 → 1.13 0.13 1.11", "Te -2.45 3.59 0.81 → -2.60 3.74 0.96", "Te 0.83 3.59 -2.47 → 0.98 3.74 -2.62", "Te -2.64 0.32 -2.66 → -2.73 0.13 -2.75", "Te 4.27 3.85 0.70 → 4.14 3.66 0.78", "Te 0.72 3.85 4.25 → 0.80 3.66 4.12", "Te 4.10 0.04 4.07 → 4.09 0.32 4.07", "Cd 2.58 -1.32 -0.71 → 2.57 -1.41 -0.81", "Cd -0.70 -1.32 2.55 → -0.78 -1.41 2.55"]}, "run_times": ["r²SCAN single point, in the DFT code, 2 runs (65 atoms): 52 to 54 s each on 16 vCPUs (AMD EPYC).", "HSE06 single point, in the DFT code, 2 runs (65 atoms): 341 to 369 s each on 16 vCPUs (AMD EPYC).", "RPA+ single point on r²SCAN's orbitals, in the DFT code, 2 runs (65 atoms): 4,163 to 5,371 s each on 32 vCPUs (AMD EPYC).", "RPA+ single point on HSE06's orbitals, in the DFT code, 2 runs (65 atoms): 4,840 to 6,693 s each on 60 vCPUs (Intel Xeon)."]}